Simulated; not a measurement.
{"formula": "HfMnGe", "space_group": "P-62m", "property": "plasma frequency and Fermi velocity", "method": {"name": "r²SCAN", "program": "The DFT code and BoltzTraP2 26.3.1", "known_error": "In our tests on 28 metals, its plasma frequencies missed the measured ones by 13% in the median and were mostly too high, most of all in the magnets Fe and FeSn, at 1.7 and 2.6 times the measured."}, "notes": ["BoltzTraP2 interpolated the bands from 126 irreducible k-points. The sums over the Fermi surface are at 300 K, without spin–orbit coupling. The plasma frequency is Drude's, unscreened. All electrons are taken to have one mean free path λ, which isn't calculated. Correlations that make electrons heavier are left out.", "These are the figures of the magnetic order that is given, and can change much with that order.", "The remaining notes are on the crystal's structure and ground state.", "r²SCAN can give a metal moments that are too large, or that the real one lacks, and can choose the wrong order.", "r²SCAN's large moments on Mn made several metals' volumes over 5% too large in our tests."], "structure": {"cell": {"a": 6.756, "c": 3.771}, "sites": [["Hf", "3f", 0.4121, 0, 0], ["Mn", "3g", 0.7521, 0, 0.5], ["Ge", "1a", 0, 0, 0], ["Ge", "2d", "1/3", "2/3", 0.5]], "relaxed_in": "r²SCAN", "starting_structure": "a calculated one from the Materials Project"}, "values": {"plasma_frequency_eV": 2.35, "rms_fermi_velocity_1e5_m_per_s": 2.94, "resistivity_times_mean_free_path_1e-16_ohm_m2": 29.2, "lowest_plasma_frequency_eV": 1.73, "highest_plasma_frequency_eV": 3.24, "resistivity_times_mean_free_path_along_best_axis_1e-16_ohm_m2": 16.2, "resistivity_times_mean_free_path_along_worst_axis_1e-16_ohm_m2": 48.7, "spin_polarisation_of_current_percent": -14}, "ground_state": {"method": "r²SCAN", "program": "dft", "energy_above_hull_meV_per_atom": 0, "magnetic_order": "ferromagnetic"}, "notes_on_the_results": {"notes": ["The plasma frequency is 1.73 eV in the ab plane and 3.24 along c, with a root mean square of 2.35.", "The resistivity times λ is 48.7 × 10⁻¹⁶ Ω m² in the ab plane and 16.2 along c, with a harmonic mean of 29.2.", "The mean plasma frequency is 1.54 eV for the majority spin and 1.77 eV for the minority spin, which add in squares. In these sums the two spins have 0.21 and 0.19 states per eV and atom, with root-mean-square velocities of 2.68 and 3.20 × 10⁵ m/s. With one relaxation time, the current's spin polarisation is 14%, in favour of the minority spin."]}, "run_times": {"this_property": ["r²SCAN single point with band energies, 3 runs (9 atoms, 832 k-points, spin-polarised): from 33 s (bands at 126 k-points) to 52 s (bands at 56 k-points) on 16 vCPUs, summing to 2.3 min.", "BoltzTraP2, band interpolation and Boltzmann transport, 2 runs (9 atoms, 12 bands): 4 s (56 irreducible k-points) and 4 s (126 irreducible k-points) on 4 vCPUs (Intel Xeon).", "Together these used 37 vCPU-minutes."]}}